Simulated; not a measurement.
{"formula": "Sr2MgAsP", "space_group": "Cmc2_1", "property": "Seebeck coefficient against doping and temperature", "of": {"carriers": "electrons"}, "method": {"name": "Boltzmann equation at a constant relaxation time, on HSE06's bands with spin–orbit coupling, as our own script fitted them to its levels and r²SCAN's", "program": "The DFT code and BoltzTraP2 26.3.1", "known_error": "In our only tests with gaps over 1 eV in r²SCAN, on three oxides and TiCoSb, whose gaps reach 2.2 eV, it fell short of all 14 measured coefficients, typically by a third. Our checks add no k-points between the lines that a note describes, so a value can occasionally be off by several times what they show, above all where many bands cross near an edge, as in a supercell."}, "notes": ["Each mass is that of one parabolic band with as many electrons and the same conductivity or Seebeck coefficient.", "The values without an axis are for grains of all orientations side by side.", "While one sign of carrier conducts, the coefficient depends on how the relaxation time changes with energy, and not on its length. The second set of values has scattering in proportion to the density of states, which in doped crystals missed measurements by more, nearly always falling short, and sometimes had the wrong sign.", "Doping only moves the Fermi level in the static crystal's bands, which is crude at 10²¹ per cm³. Phonon drag and polarons are left out, and whether the crystal can be so doped or so heated isn't calculated.", "The remaining notes are on the crystal's structure and ground state.", "The gap in r²SCAN+rVV10 is typically 20 to 30% too narrow, by our tests."], "caution": "Some of these results are doubtful; see the notes after them.", "values": {"net_doping_per_cm3": [1e+18, 1e+19, 1e+20, 1e+21], "seebeck_coefficient_microvolt_per_K": {"300 K": [-402, -212, -77, -32], "600 K": [-504, -309, -143, -64], "900 K": [-576, -380, -202, -92]}, "seebeck_coefficient_with_scattering_by_density_of_states_microvolt_per_K": {"300 K": [-352, -165, -32, -2], "600 K": [-437, -243, -75, 5], "900 K": [-492, -296, -114, -1]}, "seebeck_coefficient_by_axis_microvolt_per_K": {"a": {"300 K": [-401, -211, -74, -30], "600 K": [-502, -307, -140, -61], "900 K": [-572, -375, -197, -89]}, "b": {"300 K": [-399, -208, -62, -36], "600 K": [-484, -288, -110, -66], "900 K": [-542, -345, -163, -92]}, "c": {"300 K": [-405, -216, -94, -34], "600 K": [-526, -332, -171, -68], "900 K": [-607, -411, -231, -100]}}, "conductivity_over_relaxation_time_1e18_per_ohm_m_s": {"300 K": [0.074, 0.73, 6.6, 40], "600 K": [0.068, 0.67, 6.2, 39], "900 K": [0.06, 0.6, 5.6, 37]}, "conductivity_over_relaxation_time_by_axis_1e18_per_ohm_m_s": {"a": {"300 K": [0.15, 1.5, 14, 77], "600 K": [0.14, 1.4, 13, 75], "900 K": [0.12, 1.2, 11, 71]}, "b": {"300 K": [0.029, 0.29, 2.5, 6.9], "600 K": [0.025, 0.25, 2.0, 7.1], "900 K": [0.019, 0.19, 1.6, 7.2]}, "c": {"300 K": [0.038, 0.38, 3.8, 37], "600 K": [0.038, 0.38, 4.0, 35], "900 K": [0.038, 0.38, 3.9, 33]}}, "undoped_seebeck_coefficient_microvolt_per_K": {"900 K": -444}, "undoped_seebeck_coefficient_with_scattering_by_density_of_states_microvolt_per_K": {"900 K": -771}, "undoped_seebeck_coefficient_by_axis_microvolt_per_K": {"a": {"900 K": -475}, "b": {"900 K": -211}, "c": {"900 K": -482}}, "undoped_conductivity_over_relaxation_time_1e18_per_ohm_m_s": {"900 K": 8.7e-05}, "undoped_conductivity_over_relaxation_time_by_axis_1e18_per_ohm_m_s": {"a": {"900 K": 0.00017}, "b": {"900 K": 3.2e-05}, "c": {"900 K": 5.5e-05}}, "undoped_carriers_of_each_sign_per_cm3": {"900 K": 1000000000000000.0}, "fermi_level_above_the_conduction_band_bottom_eV": {"300 K": [-0.05, 0.01, 0.14, 0.43], "600 K": [-0.17, -0.04, 0.12, 0.41], "900 K": [-0.31, -0.13, 0.08, 0.39]}, "conductivity_mass_in_electron_masses": {"300 K": [0.38, 0.39, 0.43, 0.7], "600 K": [0.41, 0.42, 0.45, 0.72], "900 K": [0.47, 0.47, 0.51, 0.76]}, "seebeck_mass_in_electron_masses": {"300 K": [0.49, 0.49, 0.57, 1.1], "600 K": [0.54, 0.55, 0.62, 1.1], "900 K": [0.63, 0.64, 0.7, 1.1]}, "highest_power_factor_over_relaxation_time_1e10_W_per_m_K2_s": {"300 K": 4.5, "600 K": 16, "900 K": 32}, "doping_at_that_power_factor_per_cm3": {"300 K": 7e+20, "600 K": 1e+21, "900 K": 1e+21}, "seebeck_coefficient_at_that_power_factor_microvolt_per_K": {"300 K": -38, "600 K": -64, "900 K": -92}, "with_a_coefficient_of_at_least_100_microvolt_per_K": {"highest_power_factor_over_relaxation_time_1e10_W_per_m_K2_s": {"300 K": 3.9, "600 K": 14, "900 K": 31}, "doping_at_that_power_factor_per_cm3": {"300 K": 4e+19, "600 K": 2e+20, "900 K": 8e+20}, "seebeck_coefficient_at_that_power_factor_microvolt_per_K": {"300 K": -115, "600 K": -101, "900 K": -100}}, "gap_of_these_bands_eV": 1.78}, "structure": {"cell": {"a": 4.363, "b": 16.485, "c": 7.674}, "sites": [["Sr", "4a", 0, 0.0396, 0], ["Sr", "4a", 0, 0.2067, 0.3433], ["Mg", "4a", 0, 0.4039, 0.1506], ["As", "4a", 0, 0.4388, 0.7984], ["P", "4a", 0, 0.1701, 0.7307]], "relaxed_in": "r²SCAN+rVV10", "starting_structure": "a calculated one from the Open Quantum Materials Database"}, "ground_state": {"method": "r²SCAN+rVV10", "program": "dft", "energy_above_hull_meV_per_atom": 0, "magnetic_order": "none"}, "notes_on_the_results": {"notes": ["The bands are r²SCAN's, corrected by a fit to HSE06's own levels at 42 k-points. Near the edges the fit misses a point that is left out of it by about 4 meV, on average.", "The bands have a gap of 1.78 eV, against a gap of 1.50 eV in r²SCAN with spin–orbit coupling.", "Within 0.3 eV of their bottom, the conduction bands have minima at the zone-boundary point k = (0, 1, 0) (one valley) and at Γ (one valley, 0.14 eV higher). Here k is in the reciprocal axes of the conventional cell. Valleys with a barrier of under 15 meV between them count as one. Where two bands cross, the interpolation can make the crossing look like a valley.", "The sums count the calculated bands' states within 1.2 eV of the band edges, with BoltzTraP2's limit on the Fermi function's argument (fd._FD_XMAX) set to 60. For the second set, our script finds the mean squared velocity at each energy in bins of 0.005 meV, on up to eight randomly shifted k-meshes.", "BoltzTraP2 interpolated the bands from 267 k-points that symmetry leaves distinct, and misses further points near the edges by about 2 meV. The crystal's lattice planes lie up to 8.2 Å apart, so each k-point near a band edge was put on a line of 16 across the zone, at right angles to those planes. As a check, the sums were repeated with lines of half as many, and with a Fourier series that is smoother from one line to the next, each time with other random shifts. That changes the given tables of Seebeck coefficients and conductivities by 5% or less, with a coefficient's size taken as at least 86 μV/K and at most 500.", "The undoped values hang on the gap, and the coefficient above all on the assumption that electrons and holes have the same relaxation time. At 900 K they hold only for a perfect crystal, since a real one's defects can outnumber so few carriers. At 300 and 600 K so few carriers cross the gap that they aren't given.", "The highest power factor is sought among the dopings of 10¹⁷ to 10²¹ per cm³ that give the coefficient the carriers' own sign, and leave the Fermi level within 0.5 eV of the gap. At 600 and 900 K it is still rising at one of those limits. At 300, 600 and 900 K its coefficient is under 100 μV/K in size, so the carriers' own conduction of heat would leave a poor thermoelectric."]}, "run_times": {"this_property": ["r²SCAN single point, 2 runs (10 atoms): 8 s (40 k-points) and 26 s (160 k-points) on 4 vCPUs (AMD EPYC).", "r²SCAN single point with band energies, 2 runs (10 atoms, 40 k-points): 13 s (bands at 8 k-points) and 22 s (bands at 45 k-points) on 4 vCPUs (AMD EPYC).", "r²SCAN+SOC single point with band energies, 4 runs (10 atoms, 40 k-points): from 13 s (bands at 12 k-points) to 29 s (bands at 57 k-points) on 16 vCPUs (AMD EPYC), summing to 84 s.", "Gaussian-process model of a hybrid's correction to the bands, 3 runs: 2 s each on 4 vCPUs (AMD EPYC), summing to 6 s.", "HSE06+SOC single point with band energies, 3 runs (10 atoms, 36 k-points, light settings): from 2.1 min (bands at 9 k-points) to 2.7 min (bands at 12 k-points) on 16 vCPUs (AMD EPYC), summing to 7.1 min.", "r²SCAN+SOC single point with band energies, 2 runs (10 atoms, 40 k-points): 29 s (bands at 76 k-points) and 30 s (bands at 77 k-points) on 16 vCPUs (Intel Xeon).", "BoltzTraP2, band interpolation and Boltzmann transport, 3 runs (10 atoms, 20 bands): from 22 s (169 irreducible k-points) to 23 s (267 irreducible k-points) on 4 vCPUs (Intel Xeon), summing to 68 s.", "BoltzTraP2, band interpolation and search for valleys (10 atoms, 20 bands, 120 irreducible k-points): 3 s on 4 vCPUs (Intel Xeon).", "Together these used 2.7 vCPU-hours."]}}